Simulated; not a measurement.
{"formula": "TiAu2", "space_group": "I4/mmm", "property": "relaxed structure and ground state", "method": {"name": "OFR2", "program": "VASP 6.6.1", "in_general": "The crystal is relaxed with density functional theory in VASP, a plane-wave PAW code, using OFR2, a meta-GGA functional that takes the density's Laplacian in place of the orbitals' kinetic energy, with spin. DFT starts from a learned potential's guess (PET-MAD or PET-OMat) where that lies near the starting structure, and from the starting structure too where the guess goes far. A few collinear magnetic orders are tried wherever a moment survives, and the relaxation keeps the starting symmetry unless such an order lowers it. All this is at 0 K, for perfectly ordered crystals, without zero-point energy, spin–orbit coupling, a Hubbard U or long-range dispersion forces. VASP gives the energies, forces and stresses, and our own optimiser moves the atoms and the cell, with the stress corrected for the finite cutoff. In our tests 14 of 17 magnets with up to four atoms gave a result, for 4 to 38 core-hours each, and most larger ones hadn't after three hours on 16 CPUs. Its stress missed its energy's slope by enough to move the volumes of elemental H, Mn and Fe by 4 to 5%, and its forces on Zr were noisy by up to 0.08 eV/Å. Two elements that it doesn't take here converged in it to energies that seem too low by over 0.1 eV per atom, and a compound could do the same.", "caveats": ["In our tests this functional took one or more elements, which it isn't run on, to energies that seem too low by over 0.1 eV per atom. A compound could do the same."]}, "structure": {"cell": {"a": 3.419, "c": 8.502}, "sites": [["Ti", "2a", 0, 0, 0], ["Au", "4e", 0, 0, 0.3352]], "relaxed_in": "OFR2", "starting_structure": "a calculated one from the Materials Project", "before_relaxation": {"space_group": "I4/mmm", "cell": {"a": 3.437, "c": 8.579}, "sites": [["Ti", "2a", 0, 0, 0], ["Au", "4e", 0, 0, 0.3356]]}}, "values": {"volume_Å3_per_atom": 16.57, "density_g_per_cm3": 14.76, "formation_energy_eV_per_atom": -0.483, "band_gap_eV": 0.0, "magnetic_order": "antiferromagnetic", "net_spin_moment_μB_per_formula_unit": 0.0, "largest_atomic_spin_moment_μB": 0.52}, "notes_on_the_results": {"notes": ["Relaxed TiAu₂: space group I4/mmm, 3 atoms in the primitive cell, 16.57 Å³ per atom, 14.76 g/cm³", "Neighbours: Ti has 10 Au (8 at 2.79 and 2 at 2.85 Å) and 4 Ti at 3.42 Å. Au has 5 Ti (4 at 2.79 and 1 at 2.85 Å) and 5 Au (1 at 2.80 and 4 at 2.82 Å).", "Formation energy: −0.483 eV per atom, from hcp Ti (space group P6_3/mmc) and fcc Au (space group Fm-3m).", "Magnetism: antiferromagnetic, with no net moment. Spins are parallel out to 4.84 Å, and opposed in all of the Ti–Ti pairs at 4.89 Å and in none at 6.84 Å. The spins form alternating (001) layers, 4.3 Å apart. The moments within atomic spheres, whose radii are about 0.4 of each atom's shortest bond and so grow with it, are Ti ±0.52 μB.", "This is the lowest state found from five collinear starts. On the structure relaxed from parallel spins, rougher runs with fewer k-points give the states these energies in meV per Ti, by the share of Ti–Ti pairs that are opposed: this order (none at 3.42 Å and all at 4.89 Å), −14.2; parallel (0.4 μB on Ti), 0; half at 3.42 Å and half at 4.89 Å (0.4 μB on Ti), +12.7; no moments, +32. With the full k-points, and relaxed only where that promised a gain, this state lies 7.6 meV per Ti below parallel spins. Relaxing this order promised next to no gain, so its structure is the one to which the parallel start relaxed.", "Band gap (OFR2): none, so it is a metal. The density of states at the Fermi level, averaged over about 0.1 eV, is 0.44 per eV per atom."]}, "run_times": {"this_calculation": ["VASP, OFR2 single point, 6 runs (light settings): from 46 s (3 atoms, 512 k-points) to 3.2 min (6 atoms, 256 k-points, spin-polarised) on 4 vCPUs (AMD EPYC), summing to 11 min.", "VASP, OFR2 single point, 2 runs (6 atoms, spin-polarised): 2.6 min (288 k-points, light settings) and 16 min (1,152 k-points) on 16 vCPUs.", "The learned potential PET-OMat, finite-difference Hessian to precondition DFT's relaxation, 2 runs (3 atoms): 9 to 12 s each on 4 vCPUs (AMD EPYC).", "VASP, OFR2 relaxation, 2 runs (3 atoms, spin-polarised, 3 steps): 6.7 min (400 k-points) and 15 min (2,304 k-points) on 16 vCPUs.", "VASP, OFR2 single point with band energies (6 atoms, 1,152 k-points, bands at 115 k-points, spin-polarised): 8.7 min on 16 vCPUs (Intel Xeon).", "Together these used 14 vCPU-hours."]}}